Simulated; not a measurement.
{"formula": "Y3FeSi3", "space_group": "C2/m", "property": "plasma frequency and Fermi velocity", "method": {"name": "r²SCAN", "program": "The DFT code and BoltzTraP2 26.3.1", "known_error": "In our tests on 28 metals, its plasma frequencies missed the measured ones by 13% in the median and were mostly too high, most of all in the magnets Fe and FeSn, at 1.7 and 2.6 times the measured."}, "notes": ["BoltzTraP2 interpolated the bands from 4258 irreducible k-points. The sums over the Fermi surface are at 300 K, without spin–orbit coupling, averaged over magnetic domains. The plasma frequency is Drude's, unscreened. All electrons are taken to have one mean free path λ, which isn't calculated. Correlations that make electrons heavier are left out.", "These are the figures of the magnetic order that is given, and can change much with that order.", "The remaining notes are on the crystal's structure and ground state.", "r²SCAN puts the magnetic metals Cr, Fe and Co too low in energy beside many of their compounds, so one that has been made can seem unstable, most of all where that element is among its competing phases.", "r²SCAN can give a metal moments that are too large, or that the real one lacks, and can choose the wrong order."], "caution": "The crystal's structure or ground state is in some doubt; see the notes after the results.", "structure": {"cell": {"a": 10.549, "b": 4.2, "c": 13.608, "beta": 110.87}, "sites": [["Y", "4i", 0.0253, 0, 0.3787], ["Y", "4i", 0.1021, 0, 0.9212], ["Y", "4i", 0.2471, 0, 0.2273], ["Fe", "4i", 0.2553, 0, 0.59], ["Si", "4i", 0.359, 0, 0.4565], ["Si", "4i", 0.3877, 0, 0.9245], ["Si", "4i", 0.4499, 0, 0.7628]], "relaxed_in": "r²SCAN", "starting_structure": "a calculated one from the Alexandria database"}, "values": {"plasma_frequency_eV": 1.19, "rms_fermi_velocity_1e5_m_per_s": 1.49, "resistivity_times_mean_free_path_1e-16_ohm_m2": 57.1, "lowest_plasma_frequency_eV": 0.99, "highest_plasma_frequency_eV": 1.37, "resistivity_times_mean_free_path_along_best_axis_1e-16_ohm_m2": 44.6, "resistivity_times_mean_free_path_along_worst_axis_1e-16_ohm_m2": 73.5}, "ground_state": {"method": "r²SCAN", "program": "dft", "energy_above_hull_meV_per_atom": 18, "magnetic_order": "antiferromagnetic"}, "notes_on_the_results": {"notes": ["The plasma frequency is 1.37 eV along a, 1.18 normal to the ab plane and 0.99 along b, with a root mean square of 1.19. On their own k-mesh, these sums have 0.49 states per eV and atom at the Fermi level.", "The resistivity times λ is 44.6 × 10⁻¹⁶ Ω m² at 3° from a, 60.5 at 3° from the normal to the ab plane and 73.5 along b, with a harmonic mean of 57.1.", "The remaining notes are on the crystal's structure and ground state.", "In its magnetic order, a distortion shifts atoms by up to 0.02 Å, which is averaged out in the structure that is given."]}, "run_times": {"this_property": ["r²SCAN single point with band energies, 23 runs (28 atoms, 192 k-points, spin-polarised): from 2.1 min (bands at 71 k-points) to 5.2 min (bands at 320 k-points) on 16 vCPUs (AMD EPYC), summing to 83 min.", "BoltzTraP2, band interpolation and Boltzmann transport, 4 runs (28 atoms, 22 bands): from 4 s (71 irreducible k-points) to 13 s (1,474 irreducible k-points) on 4 vCPUs (AMD EPYC), summing to 27 s.", "BoltzTraP2, band interpolation and Boltzmann transport (28 atoms, 22 bands, 4,258 irreducible k-points): 62 s on 32 vCPUs (AMD EPYC).", "Together these used 23 vCPU-hours."]}}